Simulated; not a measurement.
{"formula": "SrGeV2O8", "space_group": "C2/m", "property": "Bader charges", "method": {"name": "r²SCAN, with Bader's analysis of the density", "program": "our DFT code", "known_error": "In our tests on over 100 crystals, our DFT code's and VASP's mean charges of an element differed by 0.01 e in the median, and by about 0.3 e at most, in perchlorates, where our DFT code's match a calculation with all the electrons."}, "notes": ["Sites are numbered by element in the order of the structure's list, and are given only where an element's atoms differ by 0.05 e or more.", "A Bader charge is not an oxidation state: in a salt it's usually smaller, and in an alloy it also counts how the atoms share the space.", "Our own script averages the atoms' charges, and gives any maximum of the density on a bond between two like atoms of a non-metal or metalloid to those atoms.", "The remaining notes are on the crystal's structure and ground state.", "In our tests on thirteen oxides of pentavalent V, the gap in r²SCAN was from 13% narrower than the measured one to 30% wider, and more often wider."], "caution": "The crystal's structure or ground state is in some doubt; see the notes after the results.", "values": {"mean_charges_e": {"Sr": 1.71, "Ge": 2.62, "V": 2.28, "O": -1.11}, "charges_of_unlike_sites_e": {"O1": -1.06, "O2": -1.02, "O3": -1.18}, "mean_basin_volumes_Å3": {"Sr": 17.8, "Ge": 5.9, "V": 7.6, "O": 15.6}}, "structure": {"cell": {"a": 8.369, "b": 5.515, "c": 7.156, "beta": 92.83}, "sites": [["Sr", "2a", 0, 0, 0], ["Ge", "2c", 0, 0, 0.5], ["V", "4i", 0.3696, 0, 0.7102], ["O", "4i", 0.2214, 0, 0.5422], ["O", "4i", 0.3025, 0, 0.9228], ["O", "8j", 0.0162, 0.2351, 0.3101]], "relaxed_in": "r²SCAN", "starting_structure": "a calculated one, made by putting other elements into a structure from the Materials Project or the Crystallography Open Database and relaxing it with the learned potential PET-OMat"}, "ground_state": {"method": "r²SCAN", "program": "our DFT code", "energy_above_hull_meV_per_atom": 5, "magnetic_order": "none"}, "notes_on_the_results": {"notes": ["The remaining notes are on the crystal's structure and ground state.", "The crystal lies 5 meV per atom above another structure of this formula, one built by analogy with a form of SrGeP₂O₈, in space group C2/c."]}, "run_times": {"this_property": ["Our DFT code, r²SCAN single point with Bader charges (12 atoms, 240 k-points): 22 s on 4 vCPUs (AMD EPYC)."]}}